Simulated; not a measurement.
{"formula": "Dy3CoAlS7", "space_group": "P6_3", "property": "refractive index and optical absorption", "method": {"name": "r²SCAN by independent particles, moved to HSE06's gap, without excitons, local fields, phonons or spin–orbit coupling", "program": "our DFT code", "known_error": "We have no test on magnets or with 4f electrons held in the core, and in our tests on 54 other crystals with direct gaps over 1.2 eV, it missed the refractive index measured below the gap by 3% on average."}, "notes": ["HSE06 can open a false gap in a magnetic chalcogenide, pnictide or intermetallic compound of V, Cr, Fe, Co or Ni that is really a metal, or make a real gap far too wide: in one of our tests three times the measured one.", "The onsets share the error of HSE06's gap. In our tests on 44 magnetic insulators of 3d metals, HSE06 missed the measured gap, mostly an edge of absorption, by 0.7 eV on average, and was usually too wide.", "The remaining notes are on the crystal's structure and ground state.", "Dy is calculated as trivalent, with its 4f electrons held in the core, so their moment and levels are left out. Its PAW file is pslibrary's, regenerated with an added f projector that was set by agreement with VASP.", "r²SCAN can choose the wrong magnetic order, or give one to a crystal that really has none."], "caution": "Some of these results are doubtful; see the notes after them.", "values": {"refractive_index_at_long_wavelengths": 2.5, "electronic_permittivity": 6.27, "refractive_index_at_589_nm": 2.88, "refractive_index_at_589_nm_by_polarisation": {"across c": 2.61, "along c": 3.35}, "birefringence_at_long_wavelengths": 0.103, "birefringence_at_589_nm": 0.759, "abbe_number": null, "onset_of_direct_absorption_at_1_per_μm_eV": 2.11, "onset_above_band_gap_eV": 0.26, "onset_of_direct_absorption_at_10_per_μm_eV": 2.21, "direct_absorption_at_589_nm_per_μm": 0.68, "efficiency_of_an_ideal_solar_cell_0.5_μm_thick_by_direct_absorption_percent": 19.8}, "structure": {"cell": {"a": 9.568, "c": 6.14}, "sites": [["Dy", "6c", 0.1558, 0.3776, 0], ["Co", "2a", 0, 0, 0.3279], ["Al", "2b", "1/3", "2/3", 0.4256], ["S", "2b", "1/3", "2/3", 0.7885], ["S", "6c", 0.0902, 0.5683, 0.2709], ["S", "6c", 0.1026, 0.2358, 0.5924]], "relaxed_in": "r²SCAN", "starting_structure": "a calculated one from the Materials Project"}, "ground_state": {"method": "r²SCAN", "program": "our DFT code", "energy_above_hull_meV_per_atom": 27, "magnetic_order_without_4f_moments": "antiferromagnetic", "kind_of_order_is_decided_in_this_method": false}, "notes_on_the_results": {"notes": ["Every transition is moved up by 1.20 eV, which makes the least direct gap 1.85 eV, as in HSE06. That is also its band gap.", "The transition across r²SCAN's least direct gap is forbidden or nearly so: its Kane energy 2|p|²/m is under 0.01 eV. No transition at that point up to 3.0 eV higher has a mean Kane energy of 1 eV.", "Some polarisation reaches 1 per μm at 1.90 eV, and at 2.23 eV all of them do, a spread of 0.33 eV. By axis, it is first reached at 1.92 eV across c and 2.10 eV along c. In between, the strongest absorption falls back to 0.50 per μm, at 2.06 eV.", "Up to 9 eV, the mean ε₂, smoothed, has peaks of 1.7 at 2.3 eV, 1.3 at 3.5 eV and 9.8 at 7.3 eV.", "Light of 589 nm lies above the direct gap, so the index there is the real part of a complex one, which we haven't tested and which can change fast with the wavelength. The mean index doesn't rise from 656 nm to 486, where it is 2.71 and 2.54, so it has no Abbe number.", "Sunlight (AM1.5G) offers 18.3 mA/cm² above the band gap of 1.85 eV, of which a film 500 nm thick on a mirror, with no reflection at its front, absorbs 13.9. With only the radiative loss of a perfect absorber with that gap, a film's efficiency would be 19.8%. That is as uncertain as the absorption near the edge.", "The shift exceeds the gap that it corrects, so the strength of the absorption near the edge is uncertain. Where that absorption is strong, the index is uncertain too, even at long wavelengths. In a magnet one shift for all transitions is crude, and those within an ion's own shell, which colour many such crystals, are missing. Its magnetic order, with its orbitals, has less symmetry than the given structure, and so adds to any difference between polarisations. Domains, or warmth, would average that part out. The 4f electrons of Dy are held in the core, so every transition from or to them is missing, and the real crystal can absorb light below these onsets.", "The order of its spins splits polarisations that the given structure makes alike, so the spread of the onsets is unsure, and the birefringence may owe something to that order.", "The remaining notes are on the crystal's structure and ground state.", "In its magnetic order, a distortion shifts atoms by up to 0.02 Å, which is averaged out in the structure that is given.", "Without a U, the gap in r²SCAN of a compound with moments on an open d shell can be several times too narrow."]}, "run_times": {"this_property": ["Our DFT code, HSE06 single point with band energies (48 atoms, 8 k-points, bands at 6 k-points, spin-polarised): 82 min on 32 vCPUs (AMD EPYC).", "Our DFT code, r²SCAN single point with independent-particle optics, 2 runs (48 atoms, 40 k-points, spin-polarised): 13 min (1 k-point for the optics, 147 empty bands) and 2.5 h (265 empty bands) on 16 vCPUs (AMD EPYC).", "Our DFT code, r²SCAN single point with independent-particle optics, with its SCF unconverged (48 atoms, 40 k-points, 1 k-point for the optics, 147 empty bands, spin-polarised): 31 min on 16 vCPUs (AMD EPYC).", "Together these used 96 vCPU-hours."]}}